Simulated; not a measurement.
{"formula": "Li2TlBiCl6", "space_group": "R-3", "property": "Bader charges", "method": {"name": "r²SCAN+rVV10, with Bader's analysis of the density", "program": "our DFT code", "known_error": "In our tests on over 100 crystals, our DFT code's and VASP's mean charges of an element differed by 0.01 e in the median, and by about 0.3 e at most, in perchlorates, where our DFT code's match a calculation with all the electrons."}, "notes": ["A Bader charge is not an oxidation state: in a salt it's usually smaller, and in an alloy it also counts how the atoms share the space.", "Our own script averages the atoms' charges, and gives any maximum of the density on a bond between two like atoms of a non-metal or metalloid to those atoms.", "The values leave out spin–orbit coupling.", "The remaining notes are on the crystal's structure and ground state.", "Without spin–orbit coupling, the gap in r²SCAN+rVV10 of a compound of Pb, Bi or Po can be far wider than the real one, as it is in PbTe and Bi₂Te₃.", "With spin–orbit coupling a gap in r²SCAN+rVV10 is usually too narrow, so it needn't be nearer the real one than the gap without."], "structure": {"cell": {"a": 6.575, "c": 22.729}, "sites": [["Li", "6c", 0, 0, 0.1708], ["Tl", "3a", 0, 0, 0], ["Bi", "3b", 0, 0, 0.5], ["Cl", "18f", -0.002, 0.3471, 0.564]], "relaxed_in": "r²SCAN+rVV10", "starting_structure": "a calculated one from the Alexandria database"}, "values": {"mean_charges_e": {"Li": 0.91, "Tl": 0.8, "Bi": 1.75, "Cl": -0.73}, "mean_basin_volumes_Å3": {"Li": 3.7, "Tl": 33.0, "Bi": 20.0, "Cl": 32.2}}, "ground_state": {"method": "r²SCAN+rVV10", "program": "our DFT code", "energy_above_hull_meV_per_atom": 42, "magnetic_order": "none"}, "notes_on_the_results": {"notes": ["The basins leave out 11% of the cell, where the density is under 0.001 electrons per bohr³."]}, "run_times": {"this_property": ["Our DFT code, r²SCAN+rVV10 single point with Bader charges (10 atoms, 196 k-points): 5 s on 16 vCPUs (AMD EPYC)."]}}